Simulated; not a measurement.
{"formula": "RbNiUSe3", "space_group": "Cmcm", "property": "Bader charges", "method": {"name": "r²SCAN+rVV10, with Bader's analysis of the density", "program": "our DFT code", "known_error": "In our tests on over 100 crystals, our DFT code's and VASP's mean charges of an element differed by 0.01 e in the median, and by about 0.3 e at most, in perchlorates, where our DFT code's match a calculation with all the electrons."}, "notes": ["Sites are numbered by element in the order of the structure's list, and are given only where an element's atoms differ by 0.05 e or more.", "A Bader charge is not an oxidation state: in a salt it's usually smaller, and in an alloy it also counts how the atoms share the space.", "Our own script averages the atoms' charges, and gives any maximum of the density on a bond between two like atoms of a non-metal or metalloid to those atoms.", "Electrons between the atoms, as in an electride, count as an atom's unless the density has a maximum there.", "The values leave out spin–orbit coupling.", "The remaining notes are on the crystal's structure and ground state.", "A partly filled 5f shell has several states in r²SCAN, and a calculation can end in one that is up to 0.1 eV per atom above the lowest, with another gap and another ranking of the magnetic orders.", "The ground state's moments on uranium are the spins alone, without the orbital moments that spin–orbit coupling brings. The real moments on uranium, and their order, may be quite different, or they may vanish.", "r²SCAN puts the filled 5f levels of uranium too high and the empty ones too low, which can close a gap, and then makes its magnetic order unreliable.", "Without a U, r²SCAN+rVV10 can turn an insulating sulfide or selenide with moments into a metal, as r²SCAN did GaV₄S₈ in our tests, though most such metals had no gap in HSE06 either.", "r²SCAN+rVV10 can give a metal moments that are too large, or that the real one lacks, and can choose the wrong order."], "caution": "The crystal's structure or ground state is in some doubt; see the notes after the results.", "values": {"mean_charges_e": {"Rb": 0.81, "Ni": 0.3, "U": 1.89, "Se": -1.0}, "charges_of_unlike_sites_e": {"Se1": -0.96, "Se2": -1.02}, "mean_basin_volumes_Å3": {"Rb": 27.1, "Ni": 14.3, "U": 20.1, "Se": 32.7}}, "structure": {"cell": {"a": 4.018, "b": 14.953, "c": 10.625}, "sites": [["Rb", "4c", 0, 0.2591, 0.25], ["Ni", "4c", 0, 0.5333, 0.25], ["U", "4a", 0, 0, 0], ["Se", "4c", 0, 0.9434, 0.25], ["Se", "8f", 0, 0.3749, 0.5648]], "relaxed_in": "r²SCAN+rVV10", "starting_structure": "a calculated one from the Open Quantum Materials Database"}, "ground_state": {"method": "r²SCAN+rVV10", "program": "our DFT code", "energy_above_hull_meV_per_atom": 0, "magnetic_order": "ferrimagnetic", "kind_of_order_is_decided_in_this_method": false}, "notes_on_the_results": {"notes": ["The remaining notes are on the crystal's structure and ground state.", "The magnetic order is undecided, since the lowest states are too close to rank with confidence."]}, "run_times": {"this_property": ["Our DFT code, r²SCAN+rVV10 single point with Bader charges (12 atoms, 288 k-points, spin-polarised): 85 s on 16 vCPUs (AMD EPYC)."]}}